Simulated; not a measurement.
{"formula": "ScPdCu", "space_group": "I4mm", "property": "plasma frequency and Fermi velocity", "method": {"name": "r²SCAN", "program": "The DFT code and BoltzTraP2 26.3.1", "known_error": "In our tests on 28 metals, its plasma frequencies missed the measured ones by 13% in the median and were mostly too high, most of all in the magnets Fe and FeSn, at 1.7 and 2.6 times the measured."}, "notes": ["BoltzTraP2 interpolated the bands from 387 irreducible k-points. The sums over the Fermi surface are at 300 K, without spin–orbit coupling. The plasma frequency is Drude's, unscreened. All electrons are taken to have one mean free path λ, which isn't calculated. Correlations that make electrons heavier are left out."], "structure": {"cell": {"a": 3.35, "c": 8.466}, "sites": [["Sc", "2a", 0, 0, 0], ["Pd", "2a", 0, 0, 0.3324], ["Cu", "2a", 0, 0, 0.6708]], "relaxed_in": "r²SCAN", "starting_structure": "a calculated one from the Alexandria database"}, "values": {"plasma_frequency_eV": 4.66, "rms_fermi_velocity_1e5_m_per_s": 4.76, "resistivity_times_mean_free_path_1e-16_ohm_m2": 11.5, "lowest_plasma_frequency_eV": 4.6, "highest_plasma_frequency_eV": 4.69, "resistivity_times_mean_free_path_along_best_axis_1e-16_ohm_m2": 10.8, "resistivity_times_mean_free_path_along_worst_axis_1e-16_ohm_m2": 11.9}, "ground_state": {"method": "r²SCAN", "program": "dft", "energy_above_hull_meV_per_atom": 62, "magnetic_order": "none"}, "notes_on_the_results": {"notes": ["The plasma frequency is 4.69 eV in the ab plane and 4.60 along c, with a root mean square of 4.66. On their own k-mesh, these sums have 0.58 states per eV and atom at the Fermi level.", "The resistivity times λ is 11.9 × 10⁻¹⁶ Ω m² in the ab plane and 10.8 along c, with a harmonic mean of 11.5."]}, "run_times": {"this_property": ["r²SCAN single point with band energies, 3 runs (3 atoms, 864 k-points): from 8 s (bands at 153 k-points) to 14 s (bands at 320 k-points) on 4 vCPUs (Intel Xeon), summing to 35 s.", "BoltzTraP2, band interpolation and Boltzmann transport, 2 runs (3 atoms, 2 bands): 10 s (153 irreducible k-points) and 12 s (387 irreducible k-points) on 4 vCPUs (AMD EPYC).", "Together these used 3.8 vCPU-minutes."]}}